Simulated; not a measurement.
{"formula": "Na3Ag5Br8", "space_group": "R-3m", "property": "electric field gradients and quadrupole couplings", "method": {"name": "r²SCAN+rVV10", "program": "dft", "known_error": "In our tests on 74 crystals, 83 quadrupole couplings of various elements lay typically 10% from the measured ones, and within 25% four times in five, though small ones can be far off."}, "notes": ["The gradients are for atoms at rest. Vzz is the tensor's principal value of largest size. A coupling is the size of eQVzz/h, for the isotope's tabulated quadrupole moment Q (Stone, IAEA, INDC(NDS)-0833, 2021). A site's number counts its element's sites in the structure's order.", "The remaining notes are on the crystal's structure and ground state.", "r²SCAN+rVV10 puts Cu's and Ag's filled d levels too high, so such a compound's gap is typically 1 to 2 eV too narrow, and can close."], "structure": {"cell": {"a": 8.222, "c": 19.924}, "sites": [["Na", "9d", 0.5, 0, 0.5], ["Ag", "3a", 0, 0, 0], ["Ag", "3b", 0, 0, 0.5], ["Ag", "9e", 0.5, 0, 0], ["Br", "6c", 0, 0, 0.2517], ["Br", "18h", 0.1652, 0.8348, 0.5849]], "relaxed_in": "r²SCAN+rVV10", "starting_structure": "a calculated one from the Alexandria database"}, "values": {"sites": {"Na": {"Vzz_1e21_V_per_m2": -0.039, "asymmetry": 0.71, "isotope": "23Na", "quadrupole_coupling_size_MHz": 0.099, "highest_NQR_line_MHz": 0.053}, "Ag1": {"Vzz_1e21_V_per_m2": 0.43, "asymmetry": 0.0}, "Ag2": {"Vzz_1e21_V_per_m2": -0.08, "asymmetry": 0.0}, "Ag3": {"Vzz_1e21_V_per_m2": 0.37, "asymmetry": 0.3}, "Br1": {"Vzz_1e21_V_per_m2": -0.97, "asymmetry": 0.0, "Vzz_axis": "along c", "isotope": "79Br", "quadrupole_coupling_size_MHz": 7.24, "highest_NQR_line_MHz": 3.62}, "Br2": {"Vzz_1e21_V_per_m2": 5.77, "asymmetry": 0.18, "Vzz_axis": "towards a neighbouring Ag", "isotope": "79Br", "quadrupole_coupling_size_MHz": 43.1, "highest_NQR_line_MHz": 21.7}}}, "ground_state": {"method": "r²SCAN+rVV10", "program": "dft", "energy_above_hull_meV_per_atom": 13, "magnetic_order": "none"}, "notes_on_the_results": {"notes": ["By Löwdin's projections, Br1's p orbital along the axis of Vzz holds 1.89 electrons, and the two across it 1.88 each on average; Br2's p orbital along the axis of Vzz holds 1.85 electrons, and the two across it 1.89 each on average. These counts move charge from anions to cations, so they compare only between sites with like neighbours, and to about 0.03 electron. In our tests an imbalance of under 0.2 electron followed the gradient poorly."]}, "run_times": {"this_property": ["r²SCAN+rVV10 single point with electric field gradients (16 atoms, 5×5×5 k-mesh): 26 s on 4 vCPUs (Intel Xeon).", "r²SCAN+rVV10 single point (16 atoms, 5×5×5 k-mesh): 40 s on 4 vCPUs (Intel Xeon).", "Together these used 4.4 vCPU-minutes."]}}